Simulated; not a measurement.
{"formula": "Er6CoBr10", "space_group": "P-1", "property": "band gap and magnetic moments under pressure", "method": {"name": "r²SCAN+rVV10, from cells of slightly less and more volume with the shape and atoms relaxed, at 0 K", "program": "our DFT code", "known_error": "In our tests of r²SCAN on nine mostly stiff crystals without moments, the gap's dE/d ln V was on average 1.0 eV from the measured one and its dE/dP 7 meV per GPa, though a soft crystal's error per GPa can be many times that, and those tests say nothing of a magnet's slopes; none of those tests used our PAW files with 4f in the core."}, "notes": ["With 4f held in the core, the band edges are those of the other electrons, and the real crystal may have a 4f level between them.", "The remaining notes are on the crystal's structure and ground state.", "Er is calculated as trivalent, with its 4f electrons held in the core, so their moment and levels are left out. Its PAW file is pslibrary's, regenerated with an added f projector that was set by agreement with VASP.", "r²SCAN+rVV10 can choose the wrong magnetic order, or give one to a crystal that really has none."], "caution": "Some of these results are doubtful; see the notes after them.", "structure": {"cell": {"a": 7.11, "b": 8.77, "c": 8.919, "alpha": 108.28, "beta": 97.33, "gamma": 105.54}, "sites": [["Er", "2i", 0.0289, 0.7131, 0.9134], ["Er", "2i", 0.1201, 0.0433, 0.7517], ["Er", "2i", 0.3629, 0.1362, 0.1775], ["Co", "1a", 0, 0, 0], ["Br", "2i", 0.088, 0.3739, 0.8204], ["Br", "2i", 0.2064, 0.7325, 0.6442], ["Br", "2i", 0.2656, 0.0899, 0.4661], ["Br", "2i", 0.3597, 0.4648, 0.2771], ["Br", "2i", 0.4499, 0.8141, 0.0893]], "relaxed_in": "r²SCAN+rVV10", "starting_structure": "a calculated one from the Materials Project"}, "values": {"gap_slope_with_pressure_meV_per_GPa": -35.0, "gap_slope_with_log_volume_eV": 0.86, "least_direct_gap_slope_with_log_volume_eV": 0.48, "log_moment_slope_with_log_volume": 0.34, "hydrostatic_bulk_modulus_GPa": 24.6}, "ground_state": {"method": "r²SCAN+rVV10", "program": "our DFT code", "energy_above_hull_meV_per_atom": 0, "band_gap_eV": 0.26, "magnetic_order_without_4f_moments": "ferromagnetic", "kind_of_order_is_decided_in_this_method": false}, "notes_on_the_results": {"notes": ["With 1% less and more volume (steps of 0.01 in ln V), and the shape and atoms relaxed, in the same magnetic order, the pressure changes by +0.26 and −0.24 GPa, which is a bulk modulus of 24.6 GPa. Each 1% of volume changes a by 0.29%, b by 0.25% and c by 0.31%, and the angles too.", "The r²SCAN+rVV10 gap changes by −9 meV when squeezed and by +9 meV when stretched, so dE/d ln V is 0.86 eV and dE/dP is −35.0 meV per GPa.", "The least direct gap changes by −5 meV when squeezed and by +4 meV when stretched, so its dE/d ln V is 0.48 eV and its dE/dP is −19.6 meV per GPa.", "The integral of the spin density's size, which is 0.10 μB per atom, changes by −0.36% when squeezed and by +0.33% when stretched, so d ln m/d ln V is 0.34. The net moment doesn't change.", "A slope of under 1 eV in the volume is within the method's error, so even its sign is unsure.", "The remaining notes are on the crystal's structure and ground state.", "The magnetic order is undecided, since the lowest states are too close to rank with confidence.", "The gap depends on the order: in r²SCAN+rVV10 and on the same k-points, another state, with opposed spins and no net moment, has a gap that is 0.11 eV wider.", "In r²SCAN+rVV10, a gap as narrow as this crystal's is often half the real one, or less."]}, "run_times": {"this_property": ["Our DFT code, r²SCAN+rVV10 relaxation in a fixed cell, 11 runs (17 atoms, 96 k-points, spin-polarised): from 56 s (1 step) to 2.6 min (5 steps) on 16 vCPUs (AMD EPYC), summing to 20 min.", "Our DFT code, r²SCAN+rVV10 single point with band energies, 3 runs (17 atoms, 96 k-points, spin-polarised): from 63 s (bands at 159 k-points) to 1.7 min (bands at 165 k-points) on 16 vCPUs (AMD EPYC), summing to 4.0 min.", "Together these used 6.3 vCPU-hours."]}}